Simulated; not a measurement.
{"formula": "La2O2(O2)", "space_group": "C2/m", "property": "point defect", "of": {"defect": "O vacancy", "site": ["O", "4i", 0.1533, 0, 0.8614]}, "method": {"name": "HSE06 supercell at one k-point, with the atoms held where r²SCAN left them after a search in PBEsol, and corrected for its size", "program": "VASP 6.6.1, with our DFT code for the band gap and the permittivities, and pydefect 0.10.1 for the correction", "known_error": "Seven anion vacancies' levels were 0.5 eV from measured ones on average."}, "notes": ["The remaining notes are on the crystal's structure and ground state.", "The gap in r²SCAN is typically 20 to 30% too narrow, by our tests."], "caution": "Some of these results are doubtful; see the notes after them.", "values": {"host_band_gap_eV": 5.28, "stable_charges": null, "transition_levels": [{"charges": "+2/0", "above_valence_band_eV": null, "below_conduction_band_eV": null}, {"charges": "0/-2", "above_valence_band_eV": 2.33, "below_conduction_band_eV": 2.95}]}, "structure": {"cell": {"a": 6.811, "b": 4.126, "c": 6.684, "beta": 97.84}, "sites": [["La", "4i", 0.2009, 0, 0.2312], ["O", "4i", 0.1533, 0, 0.8614], ["O", "4i", 0.4271, 0, 0.5728]], "relaxed_in": "r²SCAN", "starting_structure": "a calculated one from the Open Quantum Materials Database"}, "ground_state": {"method": "r²SCAN", "program": "our DFT code", "energy_above_hull_meV_per_atom": 0, "magnetic_order": "none"}, "notes_on_the_results": {"notes": ["Charges from +2 to −2 were calculated, in a supercell of 54 atoms whose images lie 9.8 Å apart. There, at one mean-value k-point, away from Γ, VASP relaxed 14 defect structures with PBEsol, and then, with r²SCAN, the best at each charge that the defect held. A relaxation stops, often at its first step in the second functional, once it is predicted to gain under 4 meV more in the first or 8 meV in the second, and that gain is counted. One that runs out of steps may have up to 50 meV left. The size correction (after Kumagai and Oba) uses a static permittivity of 14.8 to 16.6 by axis. Of two sites it is on the one that is lowest at a charge of 0, by 0.01 eV in PBEsol. Its other charges were started only there, and on another site its levels may differ.", "VASP then ran HSE06 on five of the defect's structures and on the perfect cell, with the atoms held. Those are the states that were stable in r²SCAN or might become so, and the hybrid hasn't tested any other charge. The valence-band top is the perfect cell's highest level, moved by r²SCAN's step from its k-point to the true top, and the gap of 5.3 eV is HSE06's by our DFT code.", "The study in r²SCAN has these doubts. At a charge of +2, but for the move of the valence-band top to HSE06's, holes are bound hardly more deeply than in the perfect crystal, if at all, and may lie on the host. So that charge isn't counted. Whether a charge more positive than 0 is stable isn't known, since that turns on an energy that this method can't give. The hybrid ran only on its structures, so a level beside a charge of +2 isn't settled here either.", "As the Fermi level rises through the gap, the defect's charge seems to go from +2 to 0, then −2. (+2/0) isn't settled, and came out 0.62 eV above the valence-band top and 4.65 eV below the conduction-band bottom. It takes more than one electron at once (negative U), and there the charge +1 lies 0.98 eV higher. (0/−2) lies 2.33 eV above the valence-band top and 2.95 eV below the conduction-band bottom. It takes more than one electron at once (negative U), and there the charge −1 lies 0.12 eV higher.", "Counting from the valence-band top, the study from r²SCAN's energies, in the same gap, has (+2/0) at 0.52 eV; (0/−1) at 2.19 eV; (−1/−2) at 2.24 eV. Not all of that study's levels are settled.", "At a charge of 0, one O atom nearby moves 2.8 Å, into the empty site (so that the vacancy is then on that atom's site), and then has 4 La at 2.41 to 2.50 Å. At a charge of −2, one O atom nearby moves 2.8 Å, into the empty site (so that the vacancy is then on that atom's site), and then has 4 La at 2.42 to 2.47 Å and 1 O at 2.93 Å. At a charge of +2, its 4 nearest La (at first 2.41 to 2.45 Å away) move about 0.2 Å outwards, and its nearest O (at first 2.86 Å away) moves about 0.15 Å inwards.", "At a charge of −2, HSE06 leaves a force of 0.7 eV/Å, net of any in the perfect cell, on an atom, so that state might gain up to some tenths of an eV by relaxing.", "Much of the conduction-band bottom lies on La, whose 4f levels r²SCAN misplaces, so the defect's levels are less sure than usual.", "At a charge of 0 and −2 the vacancy has moved from the site that is named to a neighbouring one, which may be of another kind. Only the nearest neighbours are listed, so longer bonds may be left out.", "HSE06 often makes so wide a gap too narrow, by a few tenths of an eV or, in the widest, by over 2 eV, so levels may lie further from one edge or both than is given, and one just inside the true gap may be missed."]}, "run_times": {"this_property": ["Our DFT code, r²SCAN single point (6 atoms, 108 k-points): 2 s on 4 vCPUs (AMD EPYC 9R45).", "Our DFT code, HSE06 single point with band energies (6 atoms, 64 k-points, bands at 7 k-points): 46 s on 16 vCPUs (AMD EPYC).", "Our DFT code, r²SCAN single point with band energies (6 atoms, 243 k-points, bands at 4 k-points): 5 s on 4 vCPUs (AMD EPYC 9R45).", "Our DFT code, r²SCAN DFPT Γ-point phonons, permittivity and Born charges with their ground state (6 atoms, 108 k-points, further k-points of its own for the field's response): 23 s on 4 vCPUs (Intel Xeon 6975P-C).", "pydefect, finite-size charge corrections, 21 runs: 1 to 4 s each on 4 vCPUs (AMD EPYC), summing to 48 s.", "Its runs, timed or not, include those on the perfect crystal, and the semilocal search for the defect's structures."]}}